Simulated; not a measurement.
{"formula": "La2YTe3", "space_group": "Immm", "property": "Bader charges", "method": {"name": "r²SCAN+rVV10, with Bader's analysis of the density", "program": "our DFT code", "known_error": "In our tests on over 100 crystals, our DFT code's and VASP's mean charges of an element differed by 0.01 e in the median, and by about 0.3 e at most, in perchlorates, where our DFT code's match a calculation with all the electrons."}, "notes": ["Sites are numbered by element in the order of the structure's list, and are given only where an element's atoms differ by 0.05 e or more.", "A Bader charge is not an oxidation state: in a salt it's usually smaller, and in an alloy it also counts how the atoms share the space.", "Our own script averages the atoms' charges, and gives any maximum of the density on a bond between two like atoms of a non-metal or metalloid to those atoms.", "Electrons between the atoms, as in an electride, count as an atom's unless the density has a maximum there.", "The values leave out spin–orbit coupling."], "caution": "The crystal's structure or ground state is in some doubt; see the notes after the results.", "values": {"mean_charges_e": {"La": 1.45, "Y": 1.69, "Te": -1.53}, "charges_of_unlike_sites_e": {"Te1": -1.49, "Te2": -1.55}, "mean_basin_volumes_Å3": {"La": 24.6, "Y": 17.7, "Te": 41.9}}, "structure": {"cell": {"a": 4.46, "b": 6.366, "c": 13.567}, "sites": [["La", "4i", 0, 0, 0.3284], ["Y", "2a", 0, 0, 0], ["Te", "2d", 0.5, 0, 0.5], ["Te", "4j", 0.5, 0, 0.1563]], "relaxed_in": "r²SCAN+rVV10", "starting_structure": "a calculated one from the Alexandria database"}, "ground_state": {"method": "r²SCAN+rVV10", "program": "our DFT code", "energy_above_hull_meV_per_atom": 19, "magnetic_order": "none"}, "notes_on_the_results": {"notes": ["The remaining notes are on the crystal's structure and ground state.", "Another structure of this formula, one from Alexandria in space group Fddd, lies 8 meV per atom below the crystal."]}, "run_times": {"this_property": ["Our DFT code, r²SCAN+rVV10 single point with Bader charges (6 atoms, 480 k-points): 24 s on 4 vCPUs (AMD EPYC)."]}}